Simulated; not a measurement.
{"formula": "Ce2Hf2O7", "space_group": "Fd-3m", "property": "relaxed structure and formation energy", "method": {"name": "r²SCAN+U (U = 1 eV on Ce)", "program": "dft", "known_error": "On oxides and halides of Ce and uranium in our tests, it missed measured formation enthalpies by 0.04 eV per atom on average."}, "notes": ["A learned potential took the relaxation's first steps, and DFT finished it. No distortion of lower symmetry was looked for, except any that an order of spins or orbitals brings, so the crystal may be unstable against one.", "The values with spin–orbit coupling rest on a further run, with no atom moved and the spins started along c. All the others leave it out.", "The hull is built from a list of measured and predicted phases of these elements, in the same method. Most of those were relaxed by a learned potential and then loosely by DFT, which in a few left the potential's cell as it was.", "The energies of the metals with a U, and of O₂, F₂ and Cl₂, each have a shift that is fitted to measured formation enthalpies.", "A label such as O1 counts that element's sites, in the structure's order.", "The formation energy is relative to Ce's fitted energy, hcp Hf and O₂'s fitted energy.", "Our list of phases has no other structure of this formula, so none was compared.", "The formation energy isn't corrected for spin–orbit coupling.", "In our tests on UO₂, CeO₂ and CeF₃, the gap in r²SCAN+U was about 1 to 3 eV too narrow (against the measured gaps in Chen and Kaltsoyannis, J. Phys. Chem. C 126, 11426, 2022; Lukens et al., Chemical Science, 2023; and Itoh et al., Journal of Luminescence, 2009).", "r²SCAN+U can choose the wrong magnetic order, or give one to a crystal that really has none."], "caution": "Some of these results are doubtful; see the notes after them.", "values": {"formation_energy_eV_per_atom": -3.937, "energy_above_hull_meV_per_atom": 0, "band_gap_eV": 1.8, "gap_is_direct": false, "least_direct_gap_eV": 1.84, "density_g_per_cm3": 8.09, "volume_Å3_per_atom": 13.99, "magnetic_order": "ferromagnetic", "kind_of_order_is_decided_in_this_method": false, "net_moment_μB_per_formula_unit": 2.0, "band_gap_with_spin_orbit_eV": 1.77, "dimensions_of_bonding": 3, "is_polar": false, "nearest_neighbours_Å": {"Hf–O": 2.08, "Ce–O": 2.32}, "neighbours": {"Ce": "8 O (2 at 2.32 and 6 at 2.62 Å, the nearest two 180° apart)", "Hf": "6 O at 2.08 Å [HfO₆ octahedron, angles 83 to 97°]", "O1": "4 Ce at 2.32 Å", "O2": "2 Hf at 2.08 Å (131° apart) and 2 Ce at 2.62 Å"}, "shortest_distances_of_other_pairs_Å": {"Ce–Ce": 3.79, "Ce–Hf": 3.79, "Hf–Hf": 3.79}, "lowest_mixture_of_other_formulas": [{"formula": "Ce2HfO5", "space_group": "Pnma", "share_of_atoms": 0.727, "formation_energy_eV_per_atom": -3.858, "structure_is_by_analogy": true}, {"formula": "HfO2", "space_group": "P2_1/c", "share_of_atoms": 0.273, "formation_energy_eV_per_atom": -3.9, "structure_is_from": "the Materials Project"}], "energy_above_that_mixture_meV_per_atom": -68}, "structure": {"origin_choice": 2, "cell": {"a": 10.717}, "sites": [["Ce", "16c", 0, 0, 0], ["Hf", "16d", 0.5, 0.5, 0.5], ["O", "8a", 0.125, 0.125, 0.125], ["O", "48f", 0.4188, 0.125, 0.125]], "relaxed_in": "r²SCAN+U (U = 1 eV on Ce)", "before_relaxation": {"source": "a calculated one from the Alexandria database", "space_group": "Fd-3m", "origin_choice": 2, "cell": {"a": 10.724}, "sites": [["Ce", "16c", 0, 0, 0], ["Hf", "16d", 0.5, 0.5, 0.5], ["O", "8a", 0.125, 0.125, 0.125], ["O", "48f", 0.4181, 0.125, 0.125]]}}, "notes_on_the_results": {"notes": ["The lowest orders that were compared lie within 1 meV per magnetic atom of each other, so in this method the crystal would order only below about 10 K, if at all, unless other pairs of spins couple more strongly.", "Through its 8 O, Ce shares edges with 6 Ce and 6 Hf. Through its 6 O, Hf shares edges with 6 Ce, and corners with 6 Hf (Hf–O–Hf 131°).", "The relaxed crystal is itself among the listed phases, one built by analogy with a form of Nd₂Hf₂O₇.", "The magnetic order is undecided, since the lowest states are too close to rank with confidence.", "The gap depends on the order: in r²SCAN+U and on the same k-points, another state, with opposed spins and no net moment, has a gap that is 0.12 eV wider.", "Occupations of the f shells' natural orbitals, out of 1 for each spin, with U = 1 eV on Ce: Ce, majority 0.99, 0.05, 0.03, 0.02 × 2, 0.01 × 2 and minority 0.04, 0.02, 0.01 × 4, 0.00.", "The electrons with a U may settle in several states, and this is the lowest that a search found in this cell. The orbitals with a U have less symmetry than the starting structure, and the atoms were free to follow. The moment on Ce is the spin alone, without the orbital moment, which opposes the spin and is usually larger.", "The band gap is indirect, from Γ to L. Both edges of the gap belong to the majority spin. The least direct gap within one spin lies at L."]}, "run_times": {"relaxation_and_ground_state": ["The learned potential PET-MAD, first guess at the structure, which DFT may not use (22 atoms): 11 s on 4 vCPUs (AMD EPYC).", "r²SCAN+U single point, 9 runs (22 atoms): from 39 s (16 k-points, spin-polarised, light settings) to 15 min (3×3×3 k-mesh, spin-polarised) on 4 vCPUs (Intel Xeon), summing to 30 min.", "r²SCAN+U single point, 5 runs (3×3×3 k-mesh, light settings): from 15 s (22 atoms, spin-polarised) to 97 s (44 atoms, spin-polarised) on 16 vCPUs, summing to 3.6 min.", "r²SCAN+U search for the lowest filling of the orbitals, 2 runs (22 atoms, 2×2×2 k-mesh, spin-polarised, light settings): 38 s to 6.6 min each on 4 vCPUs (Intel Xeon).", "r²SCAN+U relaxation (22 atoms, 3×3×3 k-mesh, spin-polarised, 6 steps): 7.7 min on 4 vCPUs (Intel Xeon).", "r²SCAN+U relaxation, 4 runs (spin-polarised): from 96 s (22 atoms, 5×5×5 k-mesh, 2 steps) to 18 min (44 atoms, 64 k-points, 2 steps) on 16 vCPUs, summing to 24 min.", "r²SCAN+U relaxation (22 atoms, 128 k-points, spin-polarised, 6 steps): 30 min on 32 vCPUs (Intel Xeon).", "r²SCAN+U relaxation, with its SCF unconverged (22 atoms, 128 k-points, spin-polarised, 1 step): 4.7 min on 16 vCPUs (AMD EPYC).", "r²SCAN+U single point with band energies, 3 runs (22 atoms, spin-polarised): from 49 s (3×3×3 k-mesh, bands at 12 k-points) to 3.0 min (128 k-points, bands at 54 k-points) on 16 vCPUs (Intel Xeon), summing to 5.5 min.", "r²SCAN+U+SOC single point with band energies (22 atoms, 3×3×3 k-mesh, bands at 12 k-points): 3.2 min on 16 vCPUs (Intel Xeon).", "Together these used 30 vCPU-hours."]}}